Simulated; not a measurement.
{"formula": "Na2CuH3", "space_group": "Cmce", "property": "self-trapping of a carrier as a small polaron", "of": {"carrier": "electron"}, "method": {"name": "r²SCAN supercell at one k-point, searched from several distortions in PBEsol, with the carrier's self-interaction avoided by taking its energy from an orbital of the distorted, neutral cell and its forces from a run with a twentieth of it", "program": "VASP 6.6.1, with our DFT code for the permittivities", "known_error": "In 34 cases in oxides and halides, of which only three were free holes, it agreed with measurement on whether a carrier traps itself."}, "notes": ["A starting distortion around a single atom was calculated for Cu and Na, and for no other element.", "Only a few of the crystal's bonds and sites were distorted, so a trap elsewhere isn't ruled out.", "The remaining notes are on the crystal's structure and ground state.", "The gap in r²SCAN is typically 20 to 30% too narrow, by our tests."], "caution": "The crystal's structure or ground state is in some doubt; see the notes after the results.", "structure": {"cell": {"a": 5.058, "b": 9.865, "c": 11.423}, "sites": [["Na", "8f", 0, 0.0472, 0.1527], ["Na", "8f", 0, 0.1508, 0.5708], ["Cu", "8f", 0, 0.2462, 0.3298], ["H", "8e", 0.25, 0.303, 0.25], ["H", "8f", 0, 0.0868, 0.366], ["H", "8f", 0, 0.1553, 0.9456]], "relaxed_in": "r²SCAN", "starting_structure": "a guess, made by putting other elements into another crystal's structure, and relaxing or resizing it with learned potentials"}, "values": {"trapping_energy_eV": 0.0}, "ground_state": {"method": "r²SCAN", "program": "our DFT code", "energy_above_hull_meV_per_atom": 0, "magnetic_order": "none"}, "notes_on_the_results": {"notes": ["The supercell has 96 atoms, and its images lie 10.1 Å apart. In that cell, at one mean-value k-point, away from Γ, VASP relaxed four starting distortions with PBEsol, in which none bound the electron, and then the likeliest of them with r²SCAN. In r²SCAN, at that k-point, the undistorted cell's lowest empty orbital is 57% on Cu and 38% on Na, counting only what lies within spheres about the atoms, which would miss much of it if it is s-like.", "No self-trapped electron was found. From the likeliest starting structure it spread too far to count as localised in both functionals, even when the forces that it exerts on the atoms were artificially increased. So the trapping energy is given as 0. A large polaron, wider than the cell, isn't ruled out.", "The remaining notes are on the crystal's structure and ground state.", "Learned potentials relaxed some other structures of this formula and put them higher, and DFT didn't calculate them, so one may still be lower."]}, "run_times": {"this_property": ["Our DFT code, r²SCAN single point (24 atoms, 30 k-points): 9 s on 4 vCPUs (Intel Xeon).", "Our DFT code, r²SCAN DFPT Γ-point phonons, permittivity and Born charges with their ground state (24 atoms, 81 k-points, further k-points of its own for the field's response): 84 s on 16 vCPUs (Intel Xeon)."]}}